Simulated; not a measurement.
{"formula": "Yb3Pd2Ga9", "space_group": "Immm", "property": "relaxed structure and formation energy", "method": {"name": "r²SCAN", "program": "dft", "known_error": "On alloys and other crystals with few anions or none in our tests, it missed measured formation enthalpies by 0.05 eV per atom and volumes by 1.5% on average. Its competing phases and elements may have used any of our builds. Put on one zero, their energies agreed within 0.13 meV per atom in nine of ten, but about one magnetic run in fifty ended in another state."}, "notes": ["The hull is built from a list of measured and predicted phases of these elements, in the same method. Most of those were relaxed by a learned potential and then loosely by DFT, which in a few left the potential's cell as it was.", "In our tests the cohesive energies of 22 transition metals missed by 0.4 eV per atom on average, and a compound carries its elements' errors in proportion.", "The states at the Fermi level are averaged over about 0.1 eV.", "A label such as Yb1 counts that element's sites, in the structure's order.", "The formation energy is relative to fcc Yb, fcc Pd (ferromagnetic in r²SCAN, unlike the real metal; the moments lower that metal by about 10 meV per Pd atom) and α-Ga.", "Our list of phases has no other structure of this formula, so none was compared.", "r²SCAN binds trivalent Yb too weakly, by about 0.6 eV for each Yb atom beyond its usual error, and divalent YbCl₂ by 0.4, in our tests against measurement. It also puts Yb's filled 4f levels too high, which narrows the gap of a compound of divalent Yb or closes it."], "structure": {"cell": {"a": 4.222, "b": 9.548, "c": 12.441}, "sites": [["Yb", "2a", 0, 0, 0], ["Yb", "4i", 0, 0, 0.299], ["Pd", "4h", 0, 0.182, 0.5], ["Ga", "2d", 0.5, 0, 0.5], ["Ga", "8l", 0, 0.2817, 0.1379], ["Ga", "8l", 0, 0.3668, 0.3447]], "relaxed_in": "r²SCAN", "before_relaxation": {"source": "a calculated one from the Materials Project", "space_group": "Immm", "cell": {"a": 4.307, "b": 9.698, "c": 12.452}, "sites": [["Yb", "2a", 0, 0, 0], ["Yb", "4i", 0, 0, 0.2983], ["Pd", "4h", 0, 0.1793, 0.5], ["Ga", "2d", 0.5, 0, 0.5], ["Ga", "8l", 0, 0.28, 0.1361], ["Ga", "8l", 0, 0.3658, 0.3441]]}}, "values": {"formation_energy_eV_per_atom": -0.664, "energy_above_hull_meV_per_atom": 0, "cohesive_energy_eV_per_atom": 3.51, "band_gap_eV": 0.0, "states_at_fermi_level_per_eV_per_atom": 0.56, "unenhanced_sommerfeld_coefficient_mJ_per_K2_per_mol_of_atoms": 1.32, "density_g_per_cm3": 9.0, "volume_Å3_per_atom": 17.91, "magnetic_order": "none", "formation_energy_with_spin_orbit_eV_per_atom": -0.67, "band_gap_with_spin_orbit_eV": 0.0, "states_at_fermi_level_with_spin_orbit_per_eV_per_atom": null, "dimensions_of_bonding": 3, "is_polar": false, "nearest_neighbours_Å": {"Ga–Ga": 2.54, "Pd–Ga": 2.62, "Yb–Ga": 3.04}, "neighbours": {"Yb1": "12 Ga (8 at 3.13 and 4 at 3.19 Å), 4 Pd at 3.70 Å and 2 Yb at 3.72 Å", "Yb2": "14 Ga at 3.04 to 3.55 Å, 2 Pd at 3.05 Å and 1 Yb at 3.72 Å", "Pd": "8 Ga (2 at 2.62, 2 at 2.73 and 4 at 2.74 Å) and 2 Yb at 3.05 Å", "Ga1": "4 Ga at 2.70 Å, 4 Pd at 2.73 Å and 4 Yb at 3.27 Å", "Ga2": "4 Ga (2 at 2.55 and 2 at 2.70 Å), 2 Pd at 2.74 Å and 4 Yb (2 at 3.07, 1 at 3.19 and 1 at 3.35 Å)", "Ga3": "4 Ga (1 at 2.54, 2 at 2.55 and 1 at 2.70 Å), 1 Pd at 2.62 Å and 4 Yb (2 at 3.04 and 2 at 3.13 Å)"}, "shortest_distances_of_other_pairs_Å": {"Pd–Pd": 3.48}, "lowest_mixture_of_other_formulas": [{"formula": "Yb2Pd3Ga9", "space_group": "C2/c", "share_of_atoms": 0.5, "formation_energy_eV_per_atom": -0.63}, {"formula": "YbGa2", "space_group": "P6_3/mmc", "share_of_atoms": 0.321, "formation_energy_eV_per_atom": -0.668, "structure_is_from": "the Materials Project"}, {"formula": "YbPdGa3", "space_group": "Cmcm", "share_of_atoms": 0.179, "formation_energy_eV_per_atom": -0.692, "structure_is_by_analogy": true}], "energy_above_that_mixture_meV_per_atom": -10}, "notes_on_the_results": {"notes": ["DFT reaches this structure both by itself and after a learned potential has taken the relaxation's first steps. No distortion of lower symmetry was looked for, except any that an order of spins or orbitals brings, so the crystal may be unstable against one.", "The values with spin–orbit coupling rest on a further run, with no atom moved. All the others leave it out. The states vary steeply with energy near the Fermi level, so their average can be far from the density at that level itself.", "The relaxed crystal is itself among the listed phases, one from the Materials Project, and the Materials Project or the COD lists a sample in its space group.", "This is the lowest state found from nine collinear starts. With the two compared states relaxed and with the full k-points, this state lies 0.5 meV per Yb below parallel spins."]}, "run_times": {"relaxation_and_ground_state": ["r²SCAN single point, 11 runs (14 atoms): from 14 s (160 k-points, light settings) to 55 s (135 k-points, spin-polarised, light settings) on 4 vCPUs (AMD EPYC), summing to 4.8 min.", "r²SCAN single point, 8 runs: from 12 s (14 atoms, 400 k-points) to 75 s (28 atoms, 200 k-points, spin-polarised) on 16 vCPUs (AMD EPYC), summing to 4.8 min.", "r²SCAN relaxation, 4 runs: from 12 s (14 atoms, 81 k-points, 5 steps) to 99 s (28 atoms, 200 k-points, spin-polarised, 4 steps) on 16 vCPUs (AMD EPYC), summing to 3.1 min.", "r²SCAN single point with band energies (14 atoms, 192 k-points, bands at 166 k-points): 22 s on 16 vCPUs (AMD EPYC).", "r²SCAN single point with density of states (14 atoms, 81 k-points, 648-point k-mesh for the density of states): 13 s on 16 vCPUs (AMD EPYC).", "r²SCAN+SOC single point with density of states (14 atoms, 81 k-points, 648-point k-mesh for the density of states): 58 s on 16 vCPUs (AMD EPYC).", "Together these used 2.8 vCPU-hours."]}}